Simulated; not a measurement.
{"formula": "Ho2Cu(SO4)2(TeO3)2", "space_group": "P-1", "property": "orbital make-up of the electronic states", "method": {"name": "r²SCAN+U (U = 3 eV on Cu), with Löwdin's projections of the states", "program": "our DFT code", "known_error": "In our tests on eleven compounds of Cr to Ni, VASP's U, which acts on other orbitals than our DFT code's, gave the d states 1 to 9 points more of the valence edge, in one made the lowest empty state another band's, and moved the d states' centre up by up to 0.4 eV and the anion's p down by up to 0.6 in the five where those were compared, while another choice of orbitals often changes a share by 10 to 60% of itself."}, "notes": ["Our DFT code projects the states on free atoms' orbitals, made orthogonal by Löwdin's method, and our own script averages over energy, so counts and shares are approximate.", "A shell's centre is the mean energy of the middle 80% of its filled states, over all its element's atoms, and its marks are the means around their 10% and 90% points. Its count includes its share of the bonds, so a formally empty shell has one too.", "What a shell has below the lowest energy that is counted, as in the 2s bands of N, O and F, is left out, so its count can be short.", "Energies are from the valence-band top, and states are counted down to −12 eV, or −17 for Te 5s. A shell may have gaps between its marks, so its centre is a mean and needn't be a level. Weight in a distant band can pull a mark far out, and the centre too.", "The U lowers the filled states of the shell that it acts on and raises the empty ones, so these figures depend on its size.", "The shares of the highest filled and the lowest empty state are means over any states that are degenerate with them. Those within 0.3 eV can differ, since a flatter band nearby can outweigh that state.", "The rest of the states lies in shells that aren't named, such as most elements' outer s, or in no orbital, as between the atoms. Most metals' empty p shells aren't projected on, so their neighbours' counts and shares take in part of that weight.", "The d shell of Ho is wide enough to take in part of the neighbours' states, so its weight in the filled states can be too high.", "These states are calculated without spin–orbit coupling, which would split Te 5p.", "The remaining notes are on the crystal's structure and ground state.", "Ho is calculated as trivalent, with its 4f electrons held in the core, so their moment and levels are left out. Its PAW file is pslibrary's, regenerated with an added f projector that was set by agreement with VASP.", "VASP's runs for spin–orbit coupling didn't start from the ground state's filling of the orbitals, and with a U they may have ended in others.", "In our tests on ten oxides and oxychlorides of divalent Cu, the gap in r²SCAN with a U missed measured ones by 0.4 eV on average, and was from 1.0 too narrow to 0.4 too wide.", "The ground state's values with spin–orbit coupling are our DFT code's without it, plus the changes that VASP finds in r²SCAN+U, since our DFT code can't add it with our PAW files that hold 4f electrons in the core.", "r²SCAN+U can choose the wrong magnetic order, or give one to a crystal that really has none."], "caution": "The crystal's structure or ground state is in some doubt; see the notes after the results.", "structure": {"cell": {"a": 5.155, "b": 7.807, "c": 8.085, "alpha": 62.57, "beta": 74.01, "gamma": 85.19}, "sites": [["Ho", "2i", 0.0671, 0.2506, 0.5205], ["Cu", "1a", 0, 0, 0], ["Te", "2i", 0.4918, 0.7267, 0.1547], ["S", "2i", 0.2562, 0.7471, 0.7497], ["O", "2i", 0.1451, 0.5846, 0.739], ["O", "2i", 0.1412, 0.7456, 0.9368], ["O", "2i", 0.1768, 0.9222, 0.592], ["O", "2i", 0.2516, 0.5587, 0.39], ["O", "2i", 0.2513, 0.9274, 0.1588], ["O", "2i", 0.2723, 0.1878, 0.7534], ["O", "2i", 0.4476, 0.2609, 0.2874]], "relaxed_in": "r²SCAN+U (U = 3 eV on Cu)", "starting_structure": "a measured one from the Crystallography Open Database"}, "values": {"filled_shells": {"Ho 5d": {"electrons_per_atom": 1.1, "centre_eV": -3.64, "lower_mark_eV": -7.5, "upper_mark_eV": -1.2}, "Cu 3d": {"electrons_per_atom": 9.2, "centre_eV": -2.9, "lower_mark_eV": -5.2, "upper_mark_eV": -0.7}, "Te 5s": {"electrons_per_atom": 1.4, "centre_eV": -7.82, "lower_mark_eV": -9.8, "upper_mark_eV": -0.9}, "Te 5p": {"electrons_per_atom": 1.9, "centre_eV": -3.97, "lower_mark_eV": -5.8, "upper_mark_eV": -0.9}, "S 3p": {"electrons_per_atom": 1.2, "centre_eV": -6.56, "lower_mark_eV": -7.2, "upper_mark_eV": -4.4}, "O 2p": {"electrons_per_atom": 4.9, "centre_eV": -2.91, "lower_mark_eV": -6.7, "upper_mark_eV": -0.7}}, "shares_within_0.3_eV_of_the_valence_band_top_percent": {"O 2p": 69, "Cu 3d": 25, "Te 5p": 1, "Ho 5d": 1, "Te 5s": 1, "the rest": 3}, "shares_within_0.3_eV_of_the_conduction_band_bottom_percent": {"Cu 3d": 67, "O 2p": 25, "Te 5p": 2, "Ho 5d": 1, "the rest": 5}, "shares_of_the_highest_filled_state_percent": {"O 2p": 75, "Cu 3d": 20, "Ho 5d": 1, "Te 5s": 1, "the rest": 3}, "shares_of_the_lowest_empty_state_percent": {"Cu 3d": 67, "O 2p": 25, "Te 5p": 2, "the rest": 5}}, "ground_state": {"method": "r²SCAN+U", "program": "our DFT code", "energy_above_hull_meV_per_atom": 0, "magnetic_order_without_4f_moments": "antiferromagnetic"}, "notes_on_the_results": {"notes": ["The remaining notes are on the crystal's structure and ground state.", "The electrons with a U may settle in several states, and this is the lowest that a search found in this cell."]}, "run_times": {"this_property": ["Our DFT code, r²SCAN+U single point with density of states (42 atoms, 48 k-points, 448-point k-mesh for the density of states, spin-polarised): 4.5 min on 16 vCPUs (AMD EPYC)."]}}